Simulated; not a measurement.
{"formula": "Na2TiO3", "space_group": "C2/c", "property": "refractive index and optical absorption", "method": {"name": "r²SCAN by independent particles, moved to HSE06's gap, without excitons, local fields, phonons or spin–orbit coupling", "program": "dft", "known_error": "In our tests on 54 crystals with direct gaps over 1.2 eV, it missed the refractive index measured below the gap by 3% on average, while Abbe numbers were about a quarter too high, and absorption near the edge was often only half the measured."}, "notes": ["The onsets share the error of HSE06's gap. In our tests on 35 oxides of early transition metals to which it gave over 4 eV, HSE06's gap was always wider than the measured one, mostly an edge of absorption, by 1.0 eV on average.", "The remaining notes are on the crystal's structure and ground state.", "In a wide-gap oxide of Ti, V, Nb, Ta, Mo or W, the gap in r²SCAN is typically 0 to 15% below the measured edge of absorption, by our tests."], "values": {"refractive_index_at_long_wavelengths": 1.77, "electronic_permittivity": 3.12, "refractive_index_at_589_nm": 1.8, "refractive_index_at_589_nm_by_polarisation": {"nearly perpendicular to the bc plane": 1.72, "at 9° from c": 1.83, "along b": 1.85}, "birefringence_at_long_wavelengths": 0.124, "birefringence_at_589_nm": 0.132, "abbe_number": 33, "onset_of_direct_absorption_at_1_per_μm_eV": 5.52, "onset_above_band_gap_eV": 0.13, "onset_of_direct_absorption_at_10_per_μm_eV": 5.67, "direct_absorption_at_589_nm_per_μm": 0, "efficiency_of_an_ideal_solar_cell_0.5_μm_thick_by_direct_absorption_percent": 0.0}, "structure": {"cell": {"a": 9.891, "b": 6.445, "c": 5.531, "beta": 115.64}, "sites": [["Na", "8f", 0.1651, 0.0828, 0.0637], ["Ti", "4e", 0, 0.4161, 0.25], ["O", "4e", 0, 0.1415, 0.25], ["O", "8f", 0.1364, 0.4483, 0.065]], "relaxed_in": "r²SCAN", "starting_structure": "a calculated one from the Materials Cloud three-dimensional crystals database, as copied in the data set Massive Atomic Diversity"}, "ground_state": {"method": "r²SCAN", "program": "dft", "energy_above_hull_meV_per_atom": 0, "magnetic_order": "none"}, "notes_on_the_results": {"notes": ["Every transition is moved up by 1.27 eV, which makes the least direct gap 5.51 eV, as in HSE06. The band gap in HSE06 is 5.40 eV, and without phonons nothing is absorbed between the two.", "The transition across r²SCAN's least direct gap, at Γ, is weak: its Kane energy 2|p|²/m is 0.47 eV, as a mean over polarisations. The first transition at that point whose mean Kane energy is 1 eV or more lies 0.68 eV higher.", "Some polarisation reaches 1 per μm at 5.51 eV, and at 5.71 eV all of them do, a spread of 0.20 eV. The first polarisation lies at 44° from c and the last along b, 90° apart.", "Up to 13 eV, the mean ε₂, smoothed, has peaks of 2.7 at 6.6 eV and 6.3 at 8.9 eV."]}, "run_times": {"this_property": ["HSE06 single point with band energies (12 atoms, 36 k-points, bands at 6 k-points): 15 s on 16 vCPUs (AMD EPYC).", "r²SCAN single point with independent-particle optics, 2 runs (12 atoms, 105 k-points): 10 s (1 k-point for the optics, 31 empty bands) and 3.5 min (46 empty bands) on 4 vCPUs (AMD EPYC).", "Together these used 18 vCPU-minutes."]}}